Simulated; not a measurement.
{"step": "SiN(CH3)2* → N(CH3)2* + Si*", "face": "TiSi(210)", "about": "Part of a network of reactions for the thermal atomic layer deposition of TiSi on itself. The slab was cut from the crystal at rev-vdW-DF2's lattice (a = 6.520, b = 3.632, c = 4.994 Å), and is 8.2 Å thick, with its lowest 56% of atoms held and Si outermost. In rev-vdW-DF2 it had the lowest surface energy of 38 endings of 9 low-index faces that aren't polar, each in its smallest cell, at chemical potentials midway between those of the film's equilibria with its two neighbouring solids. In rev-vdW-DF2's tests of this slab with Cl, CO and an adatom, a finer k-mesh than the energies' moved an energy of adsorption by up to 0.005 eV (0.3%), a wider cell (where the site was the same) by 0.006 eV (0.4%), and more held layers by 0.03 eV (1.6%), where the percentages are of those energies' mean size.", "method": "Plane-wave PAW DFT in our DFT code. rev-vdW-DF2 made the structures and vibrations, from starts that learned potentials proposed, and r²SCAN+rVV10, optB88-vdW and RPBE are single points on those structures. optB88-vdW is close kin to rev-vdW-DF2, so their agreement shows little, and RPBE has no dispersion, so it binds large fragments too weakly. A star marks what is adsorbed. Each fragment is alone in its cell on a clean face, where a film that grows is crowded and rough. Energies are electronic, with no zero-point energy unless they say so. The slab is Ti32Si32, with its lowest 36 atoms held, in a cell of 0.97 nm² by 25 Å, with a dipole correction. Its k-mesh is 2×2 shifted for structures and 3×3 shifted for energies, which are extrapolated from a Gaussian smearing of 0.2 eV. Each energy had a search for lower electronic states. rev-vdW-DF2's also tested for a magnet, and the other methods have spin only where it found one. Wavenumbers are with the slab held still, so by the reduced mass the stretch of a bond to one of its atoms is too low, by up to about half where that atom is much the lighter. Reactants and products are each at their lowest found, and apart, from runs that aren't among those timed here. Atoms count as bonded within 1.22 times the sum of their covalent radii plus 0.1 Å, and hollows of different stacking aren't told apart.", "search": "The learned potential PET-MAD began 18 scans and 40 guesses with the bonds half made, and refined the lowest, which it also tried at 24 other places. Another learned potential climbed from 32 copies of the lowest tops. DFT tried 4 of the lowest paths, and a lower one may exist. Moves between sites and conformers are taken to be faster than the step. One calculator jumped between all these structures, which is the likely cause of any warning on its trajectory's energy.", "known_errors": ["Against 15 barriers of small molecules on Ru, Rh, Ir and NiAl, derived from measurements (three are those of functionals that match molecular beams, one of them RPBE), the mean absolute error was 0.41 eV (46% of the mean size) in rev-vdW-DF2, 0.50 (55%) in r²SCAN+rVV10, 0.35 (39%) in optB88-vdW and 0.16 (18%) in RPBE. On average rev-vdW-DF2 put the 7 from the gas 0.56 eV (77%) too low, the 5 splittings on the surface 0.29 eV (31%) too low and the 3 recombinations 0.28 eV (22%) too high. In rev-vdW-DF2, 29 differences between them of over 0.2 eV (0.87 on average) were 58% off, and 86% had the right sign. So rev-vdW-DF2 missed our pass mark (0.2 eV and 25%, with differences under 50% off and 85% right in sign). RPBE met it. Trends between faces are barely tested. No measured case had a halogen, a precursor or a large ligand, or was on Mo or a silicide.", "A random 162 steps were searched again on PET-MAD alone, about three times as hard and from another seed. In rev-vdW-DF2 its top was over 0.1 eV lower (about 14% of a typical barrier) in 24, and that much higher in 11. Only 10 of the lower ones were converged saddles that lead to the products, and those were at most 0.5 eV lower.", "As a test of the program alone, VASP made r²SCAN+rVV10 single points on the same structures for 1099 steps of smaller fragments without spin. Its barriers differed from our DFT code's by a mean 0.004 eV (0.6% of their mean size), and by at most 0.03."], "outcome": "The top is a saddle that was converged on DFT's forces, with a negative curvature along its mode. DFT relaxations from its two sides gave the structures before and after it. Those could stop at 0.05 eV/Å, so either may be a shelf and no true minimum.", "top_above_the_reactants_eV": {"rev-vdW-DF2": 0.83, "r²SCAN+rVV10": 0.96, "optB88-vdW": 0.84, "RPBE": 0.79, "range": "0.17 eV, 20% of their mean size (0.13 eV without RPBE)"}, "reaction_energy_eV": {"rev-vdW-DF2": 0.34, "r²SCAN+rVV10": 0.32, "optB88-vdW": 0.39, "RPBE": 0.3, "range": "0.09 eV, 27% of their mean size (0.07 eV without RPBE)", "signs": "agree"}, "rates": {"about": "By transition-state theory, at kT/h over the highest in free energy of the top and the two sides, with no tunnelling, diffusion or count of equivalent paths. Where two fragments meet, a constant is per site, and is to be multiplied by both coverages. The adsorbate's atoms vibrate harmonically on a rigid slab, with imaginary modes and those under 50 cm⁻¹ raised to that, which understates the entropy of what is loosely bound.", "°C": [200, 300, 400], "forward": {"rev-vdW-DF2_zero_point_change_to_the_top_eV": -0.06, "rev-vdW-DF2_prefactor_over_the_top_at_300_°C_per_s": "2.3e+13", "log10_rate_constant_per_s": {"rev-vdW-DF2": [5.2, 6.6, 7.7], "r²SCAN+rVV10": [3.8, 5.5, 6.7], "optB88-vdW": [5.0, 6.5, 7.6], "RPBE": [5.6, 7.0, 8.0], "range": [1.8, 1.5, 1.3], "range_without_RPBE": [1.4, 1.1, 1.0]}}, "backward": {"rev-vdW-DF2_zero_point_change_to_the_top_eV": -0.03, "rev-vdW-DF2_prefactor_over_the_top_at_300_°C_per_s": "1.0e+13", "log10_rate_constant_per_s": {"rev-vdW-DF2": [8.1, 9.0, 9.6], "r²SCAN+rVV10": [6.6, 7.7, 8.5], "optB88-vdW": [8.6, 9.4, 10.0], "RPBE": [8.2, 9.1, 9.7], "range": [2.0, 1.7, 1.5], "range_without_RPBE": [2.0, 1.7, 1.5]}}}, "in_rev-vdW-DF2": {"apart": {"SiN(CH3)2*": "N to 1 Ti; Si to 1 Si and 2 Ti", "N(CH3)2*": "N to 1 Si and 1 Ti", "Si*": "Si to 2 Si and 3 Ti"}, "along_the_path": {"before": {"eV_against_the_top_on_the_structures_mesh": -0.53, "parting_N5–Si10_Å": 1.87, "bonded": "N to 1 Ti; Si to 1 Si and 3 Ti"}, "top": {"eV_against_the_top_on_the_structures_mesh": 0.0, "parting_N5–Si10_Å": 2.71, "bonded": "N to 1 Ti; Si to 2 Si and 3 Ti"}, "after": {"eV_against_the_top_on_the_structures_mesh": -0.17, "parting_N5–Si10_Å": 3.76, "bonded": "N to 1 Ti; Si to 2 Si and 2 Ti"}}, "at_the_top": {"bonds_to_the_slab_Å": {"N5–Ti(s)": [1.99], "Si10–Si(s)": [2.5, 2.91], "Si10–Ti(s)": [2.5, 2.69, 3.14]}, "own_bonds_Å": {"C1–N5": 1.46, "N5–C6": 1.47}, "bader_charge_e": -0.67, "bader_charges_e": {"C1": 0.33, "N5": -1.09, "C6": 0.3, "Si10": -0.23}, "work_function_eV": {"clean": 4.59, "with_it": 4.26}, "d_band_centre_of_the_bonded_atoms_when_clean_eV": 1.03, "largest_move_of_a_slab_atom_Å": 0.42, "wavenumbers_cm-1": "145i 70 84 120 156 186 204 221 263 280 311 493 907 1014 1048 1092 1105 1201 1375 1393 1404 1421 1426 1439 2869 2882 2918 2928 2954 3006", "structure_Å": "C1 0.00 0.00 2.52; H2 -0.36 -0.75 1.81; H3 0.49 -0.54 3.36; H4 -0.88 0.54 2.93; N5 0.93 0.93 1.89; C6 1.51 1.81 2.91; H7 2.26 2.48 2.48; H8 1.99 1.21 3.71; H9 0.72 2.42 3.38; Si10 3.02 -0.67 1.21; Ti(s) 1.10 1.51 -0.01; Si(s) 1.62 -0.82 -0.86; Ti(s) 3.98 0.39 -0.84; Ti(s) 3.35 -2.81 -0.38; Si(s) 5.52 -1.53 0.01"}}, "run_times": ["a search for a fragment's poses with the learned potential PET-MAD (74 atoms): 311 s on 16 vCPUs (AMD EPYC).", "a search for a step's saddles with the learned potential PET-MAD (74 atoms): 673 s on 16 vCPUs (Intel Xeon).", "rev-vdW-DF2 search for a saddle and its ends in our DFT code, with the learned potential PET-MAD choosing the steps, 2 runs (74 atoms): 438 to 695 s each on 16 vCPUs (AMD EPYC).", "rev-vdW-DF2 relaxation of a slab in our DFT code (64 atoms): 52 s on 16 vCPUs (Intel Xeon).", "rev-vdW-DF2 single point on a slab in our DFT code, with a search for lower electronic states, 3 runs (64 to 74 atoms): 60 to 227 s each on 16 vCPUs (AMD EPYC, Intel Xeon).", "r²SCAN+rVV10 single point on a slab in our DFT code, with a search for lower electronic states, 2 runs (64 to 74 atoms): 166 to 346 s each on 16 vCPUs (Intel Xeon).", "optB88-vdW single point on a slab in our DFT code, with a search for lower electronic states, 2 runs (64 to 74 atoms): 71 to 72 s each on 16 vCPUs (Intel Xeon).", "RPBE single point on a slab in our DFT code, with a search for lower electronic states, 2 runs (64 to 74 atoms): 28 to 32 s each on 16 vCPUs (AMD EPYC, Intel Xeon).", "searches for saddles and their ends with a learned potential, and not DFT (74 atoms): 16 s on one shared H100.", "rev-vdW-DF2 force constants of an adsorbate by finite differences in our DFT code, 2 runs (74 atoms): 290 to 990 s each on 16 vCPUs (AMD EPYC, Intel Xeon)."]}